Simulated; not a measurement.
{"material": "amorphous Si₆₇La₁₉Al₁₄ oxynitride with 30% N", "nominal_atomic_percent": {"Al": 5.39, "La": 7.32, "N": 18.44, "O": 43.03, "Si": 25.81}, "how_its_cells_were_made": "The learned potential PET-MAD-S 1.6 cooled 6 melts of about 100 atoms (starting temperature 3700 to 4200 K) at 81 to 93 K/ps, with its pressure corrected to DFT's, to 45% of their starting temperature, and then to 300 K in a few ps. VASP, in r²SCAN+rVV10 without spin, then relaxed each glass's atoms and volume at 0 K. Springs kept the hot anions from pairing. So fast a quench leaves more disorder than a real glass has, and the composition may really crystallise or unmix.", "cells": 6, "density": {"method": "The volume that VASP's r²SCAN+rVV10 gave after the learned potential's quench.", "known_error": "It was 4% from the measured density (root mean square) in 45 oxide glasses and dense films.", "g_per_cm3": 3.66}, "thermal_conductivity": {"method": "Calculated by the harmonic theory of Allen and Feldman, in r²SCAN+rVV10 without spin, by our plane-wave PAW DFT code. That relaxed each cell's atoms again at its volume, to 0.003 eV/Å, and found its force constants by perturbation theory, at 500 eV and Γ. They were interpolated to 4×4×4 wavevectors, with the long-ranged forces of the Born charges. A mode's diffusivity sums its couplings to the others by the heat flux, and we gave that sum's delta function a Gaussian's standard deviation of 1.4 to 1.5 meV, which is four spacings of the lower half of the modes. The modes have Bose–Einstein statistics, and the structure is frozen at every temperature. Anharmonicity, the long free paths of sound waves, any electrons' heat and a film's interfaces are left out.", "known_error": "It usually reads low, and it failed its check on films. For about 55 bulk oxide glasses at room temperature, it gave a median 0.8 of the measured value, and 0.65 to 1.1 for eight in ten. About a quarter of those were measured as diffusivities, which we multiplied by our own heat capacities. For 19 oxide and nitride films the median was 0.8 too, but that range was 0.5 to 1.6, and it predicted the changes between one laboratory's films no better than assuming none. In–Zn and In–Ga–Zn oxides read 0.45 to 0.75, and no oxide of Hf or Zr could be checked. Other temperatures are nearly unchecked, and the cold values can be much lower still, as Si₃N₄'s was at 100 K.", "numerical_tests": "In tests on three to fourteen oxide cells each, other k-points, a higher cutoff or HSE06 moved the value at 300 K by under 2%. Twice the atoms moved Al₂O₃'s by 2%, and SiO₂'s by −1 ± 8%. VASP's force constants, with our own sum, agreed within 3% in two cells.", "at_300_k_w_per_m_k": 0.861, "its_standard_error_over_the_cells": 0.02, "by_cell_at_300_k_w_per_m_k": {"1": 0.923, "2": 0.877, "3": 0.797, "4": 0.845, "5": 0.825, "6": 0.902}, "thermal_diffusivity_at_300_k_mm2_per_s": 0.426, "by_temperature_w_per_m_k": {"100 K": 0.375, "150 K": 0.556, "200 K": 0.69, "250 K": 0.788, "300 K": 0.861, "400 K": 0.96, "500 K": 1.02, "600 K": 1.06}}, "minimum_thermal_conductivity": {"method": "Cahill and Pohl's formula, for comparison, with the speeds of sound from Voigt's averages of VASP's r²SCAN+rVV10 elastic constants. For those a learned potential proposed how the ions follow a strain.", "known_error": "For about 75 oxides and nitrides, the value at 300 K was a median 1.0 times the measured one, and 0.7 to 1.6 for eight in ten. Such cells' Young's moduli average about a fifth under the measured ones, so the speeds are probably a tenth low.", "longitudinal_and_transverse_speeds_km_per_s": [6.46, 3.54], "at_300_k_w_per_m_k": 1.1, "at_high_temperature_w_per_m_k": 1.4}, "thermodynamics": {"method": "Our harmonic sums over the same r²SCAN+rVV10 modes of our DFT code, at constant volume.", "known_error": "They weren't checked against measurements. They leave out anharmonicity, expansion, the glass transition and the configurational entropy.", "heat_capacity_j_per_g_k": {"100 K": 0.195, "150 K": 0.308, "200 K": 0.405, "250 K": 0.485, "300 K": 0.552, "400 K": 0.649, "500 K": 0.713, "600 K": 0.755}, "vibrational_entropy_at_300_k_j_per_k_and_mole_of_atoms": 14.8, "zero_point_energy_mev_per_atom": 95.5}, "vibrations": {"method": "Our sums over the same harmonic r²SCAN+rVV10 modes and Allen–Feldman diffusivities of our DFT code, with the cells pooled. A participation ratio is 1 where all atoms share a mode's energy equally.", "known_error": "They weren't checked against measurements. In four cells of various glasses, VASP's wavenumbers agreed within about 5 cm⁻¹ (root mean square). So small a cell describes the lowest band poorly, and overstates a localised mode's participation ratio.", "columns": ["per cent of the modes", "their mean diffusivity in mm²/s", "per cent of the conductivity at 300 K", "their mean participation ratio at Γ", "per cent of the infrared intensity at Γ, by the Born charges of every cell"], "by_wavenumber_per_cm": {"0 to 100": [6.1, 0.62, 13.9, 0.12, 0.8], "100 to 200": [12.3, 0.518, 22.8, 0.35, 2.6], "200 to 300": [12.8, 0.493, 20.9, 0.45, 3.7], "300 to 400": [13.1, 0.448, 17.5, 0.45, 6.1], "400 to 500": [11.5, 0.395, 11.8, 0.44, 9.2], "500 to 600": [8.2, 0.309, 5.5, 0.38, 6.1], "600 to 700": [6.7, 0.234, 2.8, 0.29, 6.2], "700 to 800": [6.3, 0.159, 1.4, 0.21, 9.8], "800 to 900": [6.3, 0.147, 1.0, 0.16, 17.2], "900 to 1000": [7.4, 0.198, 1.2, 0.16, 19.7], "1000 to 1100": [5.7, 0.224, 0.8, 0.15, 11.8], "1100 to 1200": [2.9, 0.17, 0.2, 0.08, 5.4], "1200 to 1300": [0.7, 0.079, 0.0, 0.02, 1.5]}}, "dielectric_response": {"method": "Perturbation theory in r²SCAN+rVV10 by our DFT code, on a shifted 2×2×2 mesh, with the ions' part from the harmonic modes at Γ. One soft mode can dominate that part in a cell, so these are medians over every cell.", "known_error": "These weren't themselves checked against measurements. In 356 oxide cells both constants were a median 2% above those of a method in VASP, whose static constant erred by about 25% against measured oxides. That one was 1.6 to 1.8 times too high for five of nine films with much La or Zr, and only 0.4 to 0.6 of the four highest measured constants, those of Nb₂O₅, SrTa₂O₆, LaLuO₃ and a bismuth borate.", "electronic_dielectric_constant": 3.28, "static_dielectric_constant": 10.6, "mean_born_charges_e": {"Al": 2.8, "La": 4.01, "N": -2.3, "O": -1.97, "Si": 3.23}}, "run_times": ["r²SCAN+rVV10 relaxation, perturbation theory with a field and Allen–Feldman sums in our DFT code, 6 runs (99 to 101 atoms): 416 to 482 s each on 16 vCPUs (AMD EPYC)."]}